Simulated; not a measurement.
{"formula": "Mg3Al2Si3O12", "space_group": "Ia-3d", "property": "point defect", "of": {"defect": "Ti on Al's site"}, "method": {"name": "DD-RSH-CAM supercell at one k-point, with the atoms held where r²SCAN left them after a search in PBEsol, and corrected for its size", "program": "Our DFT code for the hybrid's energies, with VASP 6.6.1 for the search and the defect's orbitals, our DFT code for the band gap and the permittivities, and pydefect 0.10.1 for the correction", "known_error": "Only four levels of V to Ni in semiconductors were checked, which were 0.5 eV from measured ones on average and up to 1.2. Those checks against measurement, and any on this hybrid's levels in the notes, took its energies from VASP, and weren't repeated with our DFT code's, which are used here."}, "notes": ["Where Ti has a partly filled d or f shell, its levels are less sure, since its structures and spins come from semilocal functionals, and a hybrid too can misplace such a shell.", "Each charge's spin was chosen at a k-point that splits degenerate levels, and in PBEsol unless another came close there, so a higher one may be the true one. Only the nearest neighbours are listed, so longer bonds may be left out.", "In our tests on nine oxides of Zn, Cd or main-group metals, DD-RSH-CAM's gap was always wider than the measured one, by 0.7 eV on average. So this gap may be too wide, and levels may lie nearer one edge or both than is given.", "The remaining notes are on the crystal's structure and ground state.", "The gap in r²SCAN is typically 20 to 30% too narrow, by our tests."], "values": {"host_band_gap_eV": 9.24, "stable_charges": [1, 0, -1], "transition_levels": [{"charges": "+1/0", "above_valence_band_eV": 5.04, "below_conduction_band_eV": 4.2}, {"charges": "0/-1", "above_valence_band_eV": 7.73, "below_conduction_band_eV": 1.52}]}, "structure": {"cell": {"a": 11.449}, "sites": [["Mg", "24c", 0.125, 0, 0.25], ["Al", "16a", 0, 0, 0], ["Si", "24d", 0.375, 0, 0.25], ["O", "96h", 0.033, 0.5506, 0.3467]], "relaxed_in": "r²SCAN", "starting_structure": "a measured one from the Crystallography Open Database"}, "ground_state": {"method": "r²SCAN", "program": "our DFT code", "energy_above_hull_meV_per_atom": 17, "magnetic_order": "none"}, "notes_on_the_results": {"notes": ["Charges from +1 to −1 were calculated, in a supercell of 80 atoms whose images lie 9.9 Å apart. There, at one mean-value k-point, away from Γ, VASP relaxed 13 defect structures with PBEsol, and then, with r²SCAN, the best at each charge that the defect held. A relaxation stops, often at its first step in the second functional, once it is predicted to gain under 4 meV more in the first or 8 meV in the second, and that gain is counted. One that runs out of steps may have up to 50 meV left. The size correction (after Kumagai and Oba) uses a static permittivity of 13.1.", "VASP then ran DD-RSH-CAM on three of the defect's structures and on the perfect cell, with the atoms held. Those are the states that were stable in r²SCAN or might become so, with any other spin that lay lowest in PBEsol but that neither of the two could hold, and the hybrid hasn't tested any other charge. The valence-band top is the perfect cell's highest level, moved by r²SCAN's step from its k-point to the true top, and the gap of 9.2 eV is DD-RSH-CAM's by our DFT code. DD-RSH-CAM's share of exact exchange falls from 100% at short range to 34% at long range, which is the inverse of the crystal's electronic permittivity, and is half way between at 0.3 Å. Our DFT code then ran each of VASP's DD-RSH-CAM supercells again, with its own PAW files, starting from VASP's spins, and sought no other spin. The hybrid's energies and forces, the potentials for its size corrections and the perfect cell's levels are all our DFT code's. VASP's runs give only the shapes and heights of the defect's orbitals, which decide whether a state counts, and the atoms' shares of the spin.", "As the Fermi level rises through the gap, the defect's charge goes from +1 to 0, then −1. (+1/0) lies 5.04 eV above the valence-band top and 4.20 eV below the conduction-band bottom. (0/−1) lies 7.73 eV above the valence-band top and 1.52 eV below the conduction-band bottom.", "Counting from the valence-band top, the study from r²SCAN's energies, in HSE06's gap of 7.1 eV, has (+1/0) at 4.46 eV; (0/−1) at 6.35 eV. That puts (+1/0) 2.60 eV and (0/−1) 0.70 eV below HSE06's conduction-band bottom. That study's figures are by VASP.", "At a charge of +1, it has 6 O at 1.93 Å, where Al had 6 O at 1.89 Å. At a charge of 0, with one unpaired electron and 99% of the atoms' spin on one Ti, it has 6 O at 2.01 Å, where Al had 6 O at 1.89 Å. At a charge of −1, with two unpaired electrons and 98% of the atoms' spin on one Ti, it has 6 O at 2.08 to 2.12 Å, where Al had 6 O at 1.89 Å."]}, "run_times": {"this_property": ["Our DFT code, r²SCAN DFPT permittivity and Born charges with their ground state (80 atoms, 3×3×3 k-mesh, further k-points of its own for the field's response): 39 s on 16 vCPUs (AMD EPYC).", "Our DFT code, RPA@r²SCAN dielectric matrix at one q-point with its ground state (80 atoms, 1 k-point, 3,130 empty bands, 100 eV screening cutoff): 2.0 min on 16 vCPUs (AMD EPYC).", "Our DFT code, DD-RSH-CAM single point (80 atoms, 2×2×2 k-mesh): 1.8 min on 16 vCPUs (AMD EPYC).", "Our DFT code, r²SCAN single point (80 atoms, 3×3×3 k-mesh): 8 s on 16 vCPUs (AMD EPYC).", "Our DFT code, HSE06 single point (80 atoms, 2×2×2 k-mesh): 2.9 min on 16 vCPUs (AMD EPYC).", "Our DFT code, r²SCAN single point with band energies (80 atoms, 3×3×3 k-mesh, bands at 4 k-points): 12 s on 16 vCPUs (AMD EPYC).", "Our DFT code, r²SCAN DFPT Γ-point phonons, permittivity and Born charges with their ground state (80 atoms, 3×3×3 k-mesh, further k-points of its own for the field's response): 2.5 min on 16 vCPUs (AMD EPYC).", "pydefect, finite-size charge corrections, 16 runs: 2 to 6 s each on 4 vCPUs (AMD EPYC), summing to 43 s.", "Our DFT code, DD-RSH-CAM single point of a supercell, 4 runs (80 atoms, 1 k-point): from 4.4 min to 17 min (spin-polarised) on 4 vCPUs (Intel Xeon), summing to 36 min.", "Its runs, timed or not, include those on the perfect crystal, and the semilocal search for the defect's structures."]}}